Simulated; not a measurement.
{"material": "amorphous Sn₅₀Zn₃₄Al₁₆ oxide", "nominal_atomic_percent": {"Al": 6.2, "O": 61.24, "Sn": 19.38, "Zn": 13.18}, "how_its_cells_were_made": "The learned potential PET-MAD-S 1.6 cooled 6 melts of about 98 atoms (starting temperature 3200 to 3800 K) at 69 to 83 K/ps, with its pressure corrected to DFT's, to 45% of their starting temperature, and then to 300 K in a few ps. VASP, in r²SCAN+rVV10 without spin, then relaxed each glass's atoms and volume at 0 K. Springs kept the hot anions from pairing. So fast a quench leaves more disorder than a real glass has, and the composition may really crystallise or unmix.", "cell": "Number 4 of 6. One cell's values scatter about the glass's.", "atoms_in_the_cell": {"Al": 6, "O": 60, "Sn": 19, "Zn": 13}, "structure": {"method": "A learned potential's quench, last relaxed in r²SCAN+rVV10 by our DFT code.", "cubic_cell_side_angstrom": 10.61, "positions_angstrom": {"Al": [[4.46, 8.6, 10.41], [3.7, 5.16, 4.06], [6.14, 2.96, 4.28], [8.41, 0.71, 0.51], [3.7, 10.26, 2.63], [0.09, 6.57, 4.97]], "O": [[4.94, 6.58, 4.53], [3.8, 0.94, 6.19], [7.41, 7.85, 9.22], [3.71, 3.63, 8.0], [8.1, 10.14, 1.78], [0.07, 8.13, 3.72], [9.27, 5.93, 8.56], [7.87, 4.81, 2.21], [8.44, 9.74, 4.38], [9.37, 3.26, 5.67], [6.29, 9.6, 6.41], [0.19, 8.54, 8.82], [1.63, 10.22, 1.55], [9.21, 2.85, 9.1], [9.27, 7.42, 1.11], [5.2, 5.77, 8.26], [6.19, 1.92, 5.69], [8.67, 9.19, 7.26], [7.14, 4.48, 4.62], [7.06, 1.84, 0.25], [4.86, 5.45, 2.38], [6.66, 6.94, 6.62], [0.35, 5.29, 6.38], [3.83, 8.42, 6.79], [2.97, 9.44, 4.17], [1.08, 7.71, 6.06], [2.56, 6.12, 8.33], [0.84, 3.78, 8.52], [2.41, 5.45, 0.64], [2.73, 3.91, 3.0], [4.1, 0.69, 1.06], [5.64, 9.72, 9.85], [3.06, 5.55, 5.72], [7.8, 2.15, 3.66], [7.5, 4.13, 7.56], [1.22, 10.31, 6.79], [5.57, 2.73, 2.56], [9.15, 6.94, 5.72], [5.26, 10.36, 3.66], [3.55, 1.13, 9.06], [0.83, 0.92, 9.26], [2.87, 1.32, 3.16], [8.69, 10.33, 9.63], [1.86, 2.33, 0.79], [1.79, 2.67, 6.13], [4.59, 3.59, 0.14], [9.52, 1.17, 6.96], [0.34, 0.45, 4.17], [10.29, 5.46, 3.61], [9.94, 1.48, 0.95], [6.49, 1.2, 8.28], [0.17, 3.03, 3.11], [7.22, 4.89, 10.21], [2.89, 9.0, 9.7], [4.55, 6.84, 10.52], [7.42, 7.6, 3.56], [4.05, 8.73, 1.6], [4.56, 3.72, 4.74], [10.44, 4.46, 0.73], [2.33, 6.35, 3.21]], "Sn": [[3.81, 5.08, 9.59], [0.83, 1.26, 2.4], [4.63, 6.61, 6.52], [4.52, 9.88, 5.5], [7.75, 8.33, 5.62], [10.21, 10.35, 8.09], [3.76, 2.66, 1.75], [1.1, 4.83, 2.25], [7.2, 5.98, 8.46], [1.14, 9.38, 4.96], [8.99, 8.59, 2.71], [0.23, 2.8, 10.19], [7.01, 9.76, 8.41], [6.52, 5.89, 3.41], [8.95, 3.81, 3.75], [2.09, 4.49, 7.09], [9.58, 4.17, 7.52], [3.52, 6.79, 1.68], [2.41, 0.22, 10.39]], "Zn": [[7.14, 0.34, 3.41], [9.19, 8.2, 10.0], [2.35, 1.26, 7.53], [0.13, 1.82, 5.56], [3.22, 2.31, 4.83], [7.31, 2.89, 9.14], [6.54, 3.64, 1.07], [2.17, 8.09, 8.07], [7.9, 1.75, 6.29], [8.8, 5.54, 0.59], [5.32, 1.09, 10.03], [5.01, 2.25, 7.23], [10.14, 7.26, 7.44]]}}, "density": {"method": "The volume that VASP's r²SCAN+rVV10 gave after the learned potential's quench.", "known_error": "It was 4% from the measured density (root mean square) in 45 oxide glasses and dense films.", "g_per_cm3": 5.88}, "thermal_conductivity": {"method": "Calculated by the harmonic theory of Allen and Feldman, in r²SCAN+rVV10 without spin, by our plane-wave PAW DFT code. That relaxed the cell's atoms again at its volume, to 0.003 eV/Å, and found its force constants by perturbation theory, at 500 eV and Γ. They were interpolated to 4×4×4 wavevectors, with the long-ranged forces of the Born charges. A mode's diffusivity sums its couplings to the others by the heat flux, and we gave that sum's delta function a Gaussian's standard deviation of 1.2 meV, which is four spacings of the lower half of the modes. The modes have Bose–Einstein statistics, and the structure is frozen at every temperature. Anharmonicity, the long free paths of sound waves, any electrons' heat and a film's interfaces are left out.", "known_error": "It usually reads low, and it failed its check on films. For about 55 bulk oxide glasses at room temperature, it gave a median 0.8 of the measured value, and 0.65 to 1.1 for eight in ten. About a quarter of those were measured as diffusivities, which we multiplied by our own heat capacities. For 19 oxide and nitride films the median was 0.8 too, but that range was 0.5 to 1.6, and it predicted the changes between one laboratory's films no better than assuming none. In–Zn and In–Ga–Zn oxides read 0.45 to 0.75, and no oxide of Hf or Zr could be checked. Other temperatures are nearly unchecked, and the cold values can be much lower still, as Si₃N₄'s was at 100 K.", "at_300_k_w_per_m_k": 0.802, "along_x_y_and_z_at_300_k_w_per_m_k": [0.803, 0.753, 0.85], "by_temperature_w_per_m_k": {"100 K": 0.425, "150 K": 0.571, "200 K": 0.676, "250 K": 0.75, "300 K": 0.802, "400 K": 0.866, "500 K": 0.902, "600 K": 0.923}}, "dielectric_response": {"method": "Perturbation theory in r²SCAN+rVV10 by our DFT code, on a shifted 2×2×2 mesh, with the ions' part from the harmonic modes at Γ. One soft mode can dominate that part in a cell.", "known_error": "These weren't themselves checked against measurements. In 356 oxide cells both constants were a median 2% above those of a method in VASP, whose static constant erred by about 25% against measured oxides. That one was 1.6 to 1.8 times too high for five of nine films with much La or Zr, and only 0.4 to 0.6 of the four highest measured constants, those of Nb₂O₅, SrTa₂O₆, LaLuO₃ and a bismuth borate.", "electronic_dielectric_constant": 3.98, "static_dielectric_constant": 14.6, "mean_born_charges_e": {"Al": 2.96, "O": -2.02, "Sn": 3.93, "Zn": 2.22}}, "run_times": ["r²SCAN+rVV10 relaxation, perturbation theory with a field and Allen–Feldman sums in our DFT code (98 atoms): 592 s on 16 vCPUs (AMD EPYC)."]}